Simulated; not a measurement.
{"formula": "Bi2Cu2ScO4S2", "space_group": "I4/mmm", "property": "Bader charges", "method": {"name": "r²SCAN+rVV10, with Bader's analysis of the density", "program": "our DFT code", "known_error": "In our tests on over 100 crystals, our DFT code's and VASP's mean charges of an element differed by 0.01 e in the median, and by about 0.3 e at most, in perchlorates, where our DFT code's match a calculation with all the electrons."}, "notes": ["A Bader charge is not an oxidation state: in a salt it's usually smaller, and in an alloy it also counts how the atoms share the space.", "Our own script averages the atoms' charges, and gives any maximum of the density on a bond between two like atoms of a non-metal or metalloid to those atoms.", "Electrons between the atoms, as in an electride, count as an atom's unless the density has a maximum there.", "The values leave out spin–orbit coupling.", "The remaining notes are on the crystal's structure and ground state.", "r²SCAN binds monovalent Cu in oxides too weakly against divalent Cu and the metal, by about 0.1 eV for each Cu atom in our test against measurement. So it makes Cu₂O unstable against CuO and Cu, though the real one is stable."], "structure": {"cell": {"a": 3.742, "c": 23.57}, "sites": [["Bi", "4e", 0, 0, 0.397], ["Cu", "4d", 0, 0.5, 0.25], ["Sc", "2a", 0, 0, 0], ["O", "8g", 0, 0.5, 0.0539], ["S", "4e", 0, 0, 0.1913]], "relaxed_in": "r²SCAN+rVV10", "starting_structure": "a calculated one from the Alexandria database"}, "values": {"mean_charges_e": {"Bi": 1.85, "Cu": 0.54, "Sc": 2.17, "O": -1.29, "S": -0.9}, "mean_basin_volumes_Å3": {"Bi": 19.2, "Cu": 11.7, "Sc": 8.6, "O": 12.6, "S": 22.2}}, "ground_state": {"method": "r²SCAN+rVV10", "program": "our DFT code", "energy_above_hull_meV_per_atom": 39, "magnetic_order": "none"}, "notes_on_the_results": {"notes": ["The remaining notes are on the crystal's structure and ground state.", "The ground state's Fermi level lies about 0.3 eV below a gap of about 1.2 eV, with 1 hole between them for every 11 atoms."]}, "run_times": {"this_property": ["Our DFT code, r²SCAN+rVV10 single point with Bader charges (11 atoms, 675 k-points): 10 s on 16 vCPUs (AMD EPYC)."]}}